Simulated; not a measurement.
{"step": "RuO2* → RuO* + O*", "covered_by": "N*, 6 in the cell, or 5.9 a nm²", "face": "Ru(0001)", "about": "Part of a network of reactions for the thermal atomic layer deposition of Ru on itself. The slab was cut from the crystal at rev-vdW-DF2's lattice (a = 2.711, c = 4.276 Å), and is 6.4 Å thick, with its lowest 50% of atoms held. In rev-vdW-DF2's tests of this slab with Cl, CO and an adatom, a finer k-mesh than the energies' moved an energy of adsorption by up to 0.01 eV (0.5%), a wider cell (where the site was the same) by 0.01 eV (0.6%), and more held layers by 0.07 eV (3.3%), where the percentages are of those energies' mean size.", "method": "Plane-wave PAW DFT in our DFT code. rev-vdW-DF2 made the structures and vibrations, from starts that learned potentials proposed, and r²SCAN+rVV10, optB88-vdW and RPBE are single points on those structures. optB88-vdW is close kin to rev-vdW-DF2, so their agreement shows little. RPBE has no dispersion, so it binds large fragments too weakly, to the slab and to each other. A star marks what is adsorbed. Energies are electronic, with no zero-point energy unless they say so. PET-MAD ran with D3 dispersion. The slab is Ru64, with its lowest 32 atoms held, in a cell of 1.02 nm² by 22.5 Å, with a dipole correction. Its k-mesh is 2×2 shifted for structures and 3×3 shifted for energies, which are extrapolated from a Gaussian smearing of 0.2 eV. Each energy had a search for lower electronic states. rev-vdW-DF2's also tested for a magnet, and the other methods have spin only where it found one. In a bond or a structure the slab's atoms are marked (s) and the layer's (l), and z is from the slab's highest atom under the layer alone. Atoms count as bonded within 1.22 times the sum of their covalent radii plus 0.1 Å, and hollows of different stacking aren't told apart. Wavenumbers are with the slab held still, so by the reduced mass the stretch of a bond to one of its atoms is too low, by up to about half where that atom is much the lighter. The layer is held still too, so the stretch of a heavy atom's bond to one of its light atoms can be several times too low. The layer's copies are spectators, and whatever the equation names is added to them. Every structure has that same count, which stay whole on the slab but are arranged anew, and its energy is taken against the layer alone, as its own search arranged it, which needn't be the lowest way. What is added can squeeze the spectators into the rest of a small cell, which can cost more than on a wide face at this coverage. Only a metal atom that is added, bare or in a complex, may bond to spectators, and not if one of its ligands is their like. Any other bond to one counts as another species, and so as another step. Whether such a layer would form, or last at a process's temperature, isn't tested here. Each reactant and product is at its lowest found, in a cell of its own with the whole layer.", "the_layer_alone_in_rev-vdW-DF2": {"copies_by_their_bonds": {"N to 3 Ru": 6}}, "search": "The learned potential PET-MAD began 18 scans and 40 guesses with the bonds half made, tried tops in 80 further arrangements of the spectators, and refined the lowest. A further search put DFT's top on the clean face among the spectators. DFT tried only the lowest few paths, and a lower one may exist. Moves between sites, of the spectators too, are taken to be faster than the step.", "known_errors": ["Against 15 barriers of small molecules on Ru, Rh, Ir and NiAl, derived from measurements (three are those of functionals that match molecular beams, one of them RPBE), the mean absolute error was 0.41 eV (46% of the mean size) in rev-vdW-DF2, 0.50 (55%) in r²SCAN+rVV10, 0.35 (39%) in optB88-vdW and 0.16 (18%) in RPBE. On average rev-vdW-DF2 put the 7 from the gas 0.56 eV (77%) too low, the 5 splittings on the surface 0.29 eV (31%) too low and the 3 recombinations 0.28 eV (22%) too high. In rev-vdW-DF2, 29 differences between them of over 0.2 eV (0.87 on average) were 58% off, and 86% had the right sign. So rev-vdW-DF2 missed our pass mark (0.2 eV and 25%, with differences under 50% off and 85% right in sign). RPBE met it. Trends between faces are barely tested. No measured case had a halogen, a precursor or a large ligand, or was on Mo or a silicide.", "In all 26 whole reactions that were checked against tabulated enthalpies (of metal halides, carbonyls and RuO₄), all four methods put the way from the gaseous precursor to the film too far uphill, by a mean 1.6 to 1.9 eV a molecule (47% to 57% of the mean size). Their spread doesn't show this error, and how it's shared among the steps is unknown.", "That check is of clean faces. Among spectators only two values were checked, water's binding among O on Ru and CO's barrier to burning among O on Rh (with 0.44 of a layer, against the measured 0.5), and the mean absolute error was 0.18 eV (20% of the mean size) in rev-vdW-DF2, 0.33 (37%) in r²SCAN+rVV10, 0.18 (21%) in optB88-vdW and 0.27 (30%) in RPBE. These are too few for a pass.", "A lower arrangement may exist. A fragment that is no step's reactant has seldom had such a start.", "Of 161 random states and tops on covered faces, a search twice as long from another seed found one lower by over 0.1 eV for 29 (18%), by 1.12 eV at most, and only a higher one for 25. It found one for 1 of the 2 that had none.", "In 14 random cases with no spin in the narrower cells, VASP's r²SCAN+rVV10 gave the saddles' heights over their two ends within 0.008 eV of this program's on average (1.0% of their mean size), and 0.04 eV at worst."], "outcome": "The top is a saddle that was converged on DFT's forces, with a negative curvature along its mode. DFT relaxations from its two sides gave the structures before and after it. Those could stop at 0.05 eV/Å, so either may be a shelf and no true minimum.", "top_above_the_reactants_eV": {"covered": {"rev-vdW-DF2": 0.42, "r²SCAN+rVV10": 0.51, "optB88-vdW": 0.45, "RPBE": 0.49, "range": "0.09 eV, 19% of their mean size (0.09 eV without RPBE)"}, "clean": {"rev-vdW-DF2": 0.2, "r²SCAN+rVV10": 0.19, "optB88-vdW": 0.2, "RPBE": 0.21}}, "top_above_the_free_molecule_eV": {"covered": {"rev-vdW-DF2": -3.63, "r²SCAN+rVV10": -3.88, "optB88-vdW": -3.53, "RPBE": -2.41, "range": "1.47 eV, 44% of their mean size (0.35 eV without RPBE)", "signs": "agree"}, "clean": {"rev-vdW-DF2": -4.83, "r²SCAN+rVV10": -5.32, "optB88-vdW": -4.76, "RPBE": -3.33}}, "top_above_the_products_eV": {"covered": {"rev-vdW-DF2": 0.89, "r²SCAN+rVV10": 0.95, "optB88-vdW": 0.86, "RPBE": 0.87, "range": "0.09 eV, 10% of their mean size (0.09 eV without RPBE)"}, "clean": {"rev-vdW-DF2": 0.62, "r²SCAN+rVV10": 0.6, "optB88-vdW": 0.61, "RPBE": 0.92}}, "reaction_energy_eV": {"covered": {"rev-vdW-DF2": -0.47, "r²SCAN+rVV10": -0.45, "optB88-vdW": -0.41, "RPBE": -0.38, "range": "0.09 eV, 21% of their mean size (0.06 eV without RPBE)", "signs": "agree"}, "clean": {"rev-vdW-DF2": -0.41, "r²SCAN+rVV10": -0.41, "optB88-vdW": -0.41, "RPBE": -0.72}}, "rise_of_the_top_from_the_clean_face_eV": {"rev-vdW-DF2": 1.2, "r²SCAN+rVV10": 1.44, "optB88-vdW": 1.22, "RPBE": 0.92, "range": "0.52 eV, 44% of their mean size (0.24 eV without RPBE)", "signs": "agree"}, "rates": {"about": "By transition-state theory, at kT/h over the highest in free energy of the top and the two sides, with no tunnelling, diffusion or count of equivalent paths. Where two fragments meet, a constant is per site, and is to be multiplied by both coverages. The adsorbate's atoms vibrate harmonically on a rigid slab, with imaginary modes and those under 50 cm⁻¹ raised to that, which understates the entropy of what is loosely bound. They leave out the layer's own vibrations and the entropy of its arrangements.", "°C": [200, 300, 400], "forward": {"rev-vdW-DF2_zero_point_change_to_the_top_eV": -0.02, "rev-vdW-DF2_prefactor_over_the_top_at_300_°C_per_s": "2.8e+12", "log10_rate_constant_per_s": {"rev-vdW-DF2": [8.2, 9.0, 9.5], "r²SCAN+rVV10": [7.3, 8.2, 8.9], "optB88-vdW": [7.8, 8.7, 9.2], "RPBE": [7.5, 8.4, 9.0], "range": [0.9, 0.8, 0.6], "range_without_RPBE": [0.9, 0.8, 0.6]}}, "backward": {"rev-vdW-DF2_zero_point_change_to_the_top_eV": -0.03, "rev-vdW-DF2_prefactor_over_the_top_at_300_°C_per_s": "1.2e+13", "log10_rate_constant_per_s": {"rev-vdW-DF2": [3.9, 5.5, 6.7], "r²SCAN+rVV10": [3.2, 5.0, 6.2], "optB88-vdW": [4.2, 5.8, 6.9], "RPBE": [4.1, 5.7, 6.8], "range": [1.0, 0.8, 0.7], "range_without_RPBE": [1.0, 0.8, 0.7]}}, "from_the_gas": {"about": "Of an ideal gas that is trapped at every collision, and then either leaves or takes this step, on 15 sites a nm². It assumes a free way to where the path begins, which may be a ready hole in the layer, so the real chance may be orders of magnitude lower.", "collisions_per_site_and_s_at_10_Pa": [7000.0, 6400.0, 5900.0], "log10_chance_per_collision_if_the_way_in_is_free": {"rev-vdW-DF2": [0.0, 0.0, 0.0], "r²SCAN+rVV10": [0.0, 0.0, 0.0], "optB88-vdW": [0.0, 0.0, 0.0], "RPBE": [0.0, 0.0, 0.0], "range": [0.0, 0.0, 0.0], "range_without_RPBE": [0.0, 0.0, 0.0]}}}, "in_rev-vdW-DF2": {"apart": {"RuO2*": "Ru to 3 Ru; O to 1 Ru", "RuO*": "Ru to 3 Ru; Ru to a spectator's N (×2)", "O*": "O to 3 Ru"}, "along_the_path": {"before": {"eV_against_the_top_on_the_structures_mesh": -0.2, "parting_Ru1–O2_Å": 1.95, "bonded": "Ru to 3 Ru; O to 2 Ru; Ru to a spectator's N"}, "top": {"eV_against_the_top_on_the_structures_mesh": 0.0, "parting_Ru1–O2_Å": 2.23, "bonded": "Ru to 3 Ru; O to 2 Ru; Ru to a spectator's N"}, "after": {"eV_against_the_top_on_the_structures_mesh": -0.27, "parting_Ru1–O2_Å": 2.95, "bonded": "Ru to 3 Ru; O to 3 Ru; Ru to a spectator's N"}}, "at_the_top": {"bonds_to_the_slab_Å": {"Ru1–Ru(s)": [2.56, 2.69, 2.7], "O2–Ru(s)": [2.02, 2.06]}, "own_bonds_Å": {"Ru1–O2": 2.23, "Ru1–O3": 1.68}, "bader_charge_e": -0.29, "bader_charges_e": {"Ru1": 1.14, "O2": -0.84, "O3": -0.59}, "work_function_eV": {"the_layer_alone": 5.84, "with_it": 6.13}, "wavenumbers_cm-1": "174i 58 120 176 196 219 299 493 917", "to_the_nearest_spectators_Å": ["Ru1–N(l) 1.93", "Ru1–N(l) 3.46", "O2–N(l) 3.54"], "structure_Å": "Ru1 0.00 0.00 2.04; O2 1.32 -1.70 1.43; O3 -0.31 -0.47 3.62; Ru(s) 0.07 -1.35 -0.13; Ru(s) -1.41 0.97 -0.04; Ru(s) 1.36 0.99 -0.05; Ru(s) 2.65 -1.36 -0.11; N(l) -0.08 1.74 1.20; N(l) 2.73 1.87 1.04; N(l) 1.49 -5.21 0.99"}}, "doubts": ["The barrier to getting through the layer from the gas has no estimate here, and may be what limits this step."], "run_times": ["a search for a fragment's layers with the learned potential PET-MAD (84 atoms): 798 s on 16 vCPUs (AMD EPYC).", "anneals by molecular dynamics, and relaxations with a learned potential, and not DFT (70 atoms): 89 s on one shared H100.", "relaxations with a learned potential, and not DFT (70 atoms): 1 s on one shared H100.", "rev-vdW-DF2 relaxation of a slab in our DFT code, 4 runs (70 atoms): 25 to 33 s each on 16 vCPUs (AMD EPYC).", "rev-vdW-DF2 single point on a slab in our DFT code, with a search for lower electronic states, 3 runs (70 to 73 atoms): 19 to 286 s each on 16 vCPUs (AMD EPYC).", "a search for a fragment's poses with the learned potential PET-MAD (67 atoms): 90 s on 16 vCPUs (AMD EPYC).", "a search for a step's saddles with the learned potential PET-MAD, 4 runs (67 to 73 atoms): 417 to 904 s each on 16 vCPUs (AMD EPYC, Intel Xeon).", "a search for a fragment's poses among spectators with the learned potential PET-MAD (73 atoms): 134 s on 16 vCPUs (AMD EPYC).", "rev-vdW-DF2 search for a saddle and its ends in our DFT code, with the learned potential PET-MAD choosing the steps, 3 runs (73 atoms): 953 to 1,656 s each on 16 vCPUs (Intel Xeon).", "r²SCAN+rVV10 single point on a slab in our DFT code, with a search for lower electronic states, 2 runs (70 to 73 atoms): 133 to 160 s each on 16 vCPUs (AMD EPYC).", "optB88-vdW single point on a slab in our DFT code, with a search for lower electronic states, 2 runs (70 to 73 atoms): 35 to 52 s each on 16 vCPUs (AMD EPYC).", "RPBE single point on a slab in our DFT code, with a search for lower electronic states, 2 runs (70 to 73 atoms): 33 to 86 s each on 16 vCPUs (AMD EPYC, Intel Xeon).", "rev-vdW-DF2 force constants of an adsorbate by finite differences in our DFT code (73 atoms): 245 s on 16 vCPUs (AMD EPYC)."]}